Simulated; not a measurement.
{"formula": "Mg2CdSe3", "space_group": "Cc", "property": "point defect", "of": {"defect": "In on Cd's site"}, "method": {"name": "r²SCAN+rVV10 supercell at one k-point, searched from several starting structures in PBEsol, corrected for its size, and set against HSE06's band edges", "program": "VASP 6.6.1, with our DFT code for the band edges and the permittivity, and pydefect 0.10.1 for the correction"}, "notes": ["Charges from +1 to −1 were calculated, in a supercell of 48 atoms whose images lie 11.2 Å apart. There, at one mean-value k-point, away from Γ, VASP relaxed nine defect structures with PBEsol, and then, with r²SCAN+rVV10, the best at each charge that the defect held. A relaxation stops, often at its first step in the second functional, once it is predicted to gain under 4 meV more in the first or 8 meV in the second, and that gain is counted. One that runs out of steps may have up to 50 meV left. The size correction (after Kumagai and Oba) uses a static permittivity of 7.5.", "The remaining notes are on the crystal's structure and ground state.", "The gap in r²SCAN+rVV10 is typically 20 to 30% too narrow, by our tests."], "caution": "Some of these results are doubtful; see the notes after them.", "values": {"host_band_gap_eV": 2.88, "stable_charges": [1, 0], "further_charges_may_be_stable": true, "transition_levels": [{"charges": "+1/0", "above_valence_band_eV": null, "below_conduction_band_eV": null}], "formation_energy_with_fermi_level_at_valence_band_top_eV": {"+1": -1.63, "0": null, "-1": 3.94}, "formation_energy_with_fermi_level_in_mid_gap_eV": -0.18, "growth_for_these_energies": {"favours_the_defect": "most", "chemical_potentials_from_elements_at_0_K_eV": {"In": -0.38, "Cd": -0.53}, "in_equilibrium_with": ["the phases into which the crystal would decompose, in its place", "solid CdSe from the Materials Project", "solid InSe from the Materials Project"]}, "unpaired_electrons": {"+1": 0, "0": 1}}, "structure": {"cell": {"a": 7.327, "b": 12.691, "c": 7.33, "beta": 109.48}, "sites": [["Mg", "4a", 0, 0.0828, 0], ["Mg", "4a", 0.0017, 0.2488, 0.5], ["Cd", "4a", 0.0019, 0.415, 0.001], ["Se", "4a", 0.3707, 0.0874, 0.1184], ["Se", "4a", 0.373, 0.2552, 0.6287], ["Se", "4a", 0.385, 0.4168, 0.129]], "relaxed_in": "r²SCAN+rVV10", "starting_structure": "a calculated one from the Alexandria database"}, "ground_state": {"method": "r²SCAN+rVV10", "program": "our DFT code", "energy_above_hull_meV_per_atom": 17, "magnetic_order": "none"}, "notes_on_the_results": {"notes": ["Aligned by the mean electrostatic potential, HSE06's valence-band top lies 0.31 eV below r²SCAN+rVV10's, and its conduction-band bottom 0.13 eV above r²SCAN+rVV10's, whose gap is 2.44 eV with the supercell's settings. Unless it is said below, a deep level stays put while those edges move, so its depth changes by that edge's shift.", "It isn't known whether the defect can turn negative.", "At a charge of +1, it has 4 Se at 2.59 Å, where Cd had 4 Se at 2.65 Å. At a charge of 0 the defect has the localised electron. 37% of its orbital is on one In, with 52% in all on four Se nearby. The In's 4 bonds to Se, of 2.59 Å, lengthen by 0.19 Å.", "At a charge of −1 it or the atoms near it can rearrange, but the best such structure that was found misses being stable by 0.34 eV where it comes nearest: it has 4 Se at 2.89 to 3.16 Å and 2 Mg at 3.40 to 3.46 Å, where Cd had 4 Se at 2.65 Å, and lies 1.0 Å off the site.", "These energies put the crystal 17 meV per atom above its competing phases of other formulas, which is within the functional's error, so it is taken as level with them, which narrows the chemical potentials' range or fixes them.", "The following capture's numbers are only for information, and aren't settled, since the energy of one of its two charges isn't. At a charge of 0 the defect can capture a hole from the valence-band top, which frees 2.34 eV. The atoms then move, by 4.2 amu^½ Å in mass-weighted distance, and give 0.66 eV to phonons, so the emission peaks at 1.68 eV. Of that relaxation, 0.13 eV is the correction for the cell's size, mostly for the ions' polarisation beyond it. The motion and its forces are only those within the cell. By the forces that set off that motion, the phonons' mean energy is 22 meV, and so the Huang–Rhys factor is 30. That makes the band 0.28 eV wide at half its height in the cold, and 0.45 eV at 300 K. The two states' parabolas cross 1.1 eV up, which is the classical barrier to capture without light. Any error in HSE06's gap passes into these energies.", "At a charge of 0 the electron is loosely trapped. In our tests such ones came out up to 1.1 eV deeper than in HSE06, so that charge's energy and levels aren't settled.", "These numbers aren't settled, and are only for information. With the Fermi level at the valence-band top, the formation energy came out at 0.71 eV at a charge of 0. A localised carrier's energy is from an orbital of the distorted cell without it, and moves with its band edge from r²SCAN to HSE06. Counted from the valence-band top, the runs put the level (+1/0) at 2.34 eV.", "With the Fermi level less than 1.63 eV above the valence-band top its energy is below zero, so it would form until it had pushed the Fermi level back.", "Only the nearest neighbours are listed, so longer bonds may be left out. HSE06 often makes so wide a gap too narrow, by a few tenths of an eV or, in the widest, by over 2 eV, so levels may lie further from one edge or both than is given, and one just inside the true gap may be missed. The edges' error also passes into the formation energies of charged states, and of those with a shallow or localised carrier."], "on_the_method": {"known_error": "Twenty donors' levels were 0.15 eV from measured ones on average, but the seven deeper than 0.1 eV were 0.4 off and the worst 1.4; formation energies were 0.5 eV off for Schottky and Frenkel pairs, nearly all in halides, and a like calculation of neutral oxygen vacancies was 0.8 eV off."}}, "run_times": {"this_property": ["Our DFT code, r²SCAN single point, 2 runs (12 atoms): 19 s (36 k-points) and 56 s (5×5×5 k-mesh) on 4 vCPUs (Intel Xeon).", "Our DFT code, r²SCAN single point with band energies, 2 runs (12 atoms, 36 k-points): 28 s (bands at 13 k-points) and 73 s (bands at 78 k-points) on 4 vCPUs (Intel Xeon).", "Our DFT code, HSE06 single point with band energies (12 atoms, 36 k-points, bands at 1 k-point): 2.1 min on 16 vCPUs (AMD EPYC).", "Our DFT code, r²SCAN single point with band energies (12 atoms, 4×4×4 k-mesh, bands at 4 k-points): 20 s on 4 vCPUs (AMD EPYC).", "Our DFT code, r²SCAN DFPT Γ-point phonons, permittivity and Born charges with their ground state (12 atoms, 60 k-points, further k-points of its own for the field's response): 1.8 min on 16 vCPUs (AMD EPYC).", "pydefect, finite-size charge corrections, 12 runs: 1 to 3 s each on 4 vCPUs (AMD EPYC), summing to 25 s.", "Its runs, timed or not, include those on the perfect crystal, and any on an element, but not those behind its hull of competing phases."]}}